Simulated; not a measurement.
{"formula": "VCrNiPt", "space_group": "Pmmm", "property": "orbital make-up of the electronic states", "method": {"name": "r²SCAN, with Löwdin's projections of the states", "program": "our DFT code", "known_error": "In our tests on 61 crystals, our DFT code and VASP agreed within 0.05 eV on a centre and 1 point on a share nine times in ten, but another choice of orbitals often changes a share by 10 to 60% of itself, and typically moves a centre by 0.1 eV, or by 0.3 for an early metal's d and 0.7 for a metal's p."}, "notes": ["Our DFT code projects the states on free atoms' orbitals, made orthogonal by Löwdin's method, and our own script averages over energy, so counts and shares are approximate.", "A shell's centre is the mean energy of the middle 80% of its filled states, over all its element's atoms, and its marks are the means around their 10% and 90% points. Its count includes its share of the bonds, so a formally empty shell has one too.", "Energies are from the Fermi level, and states are counted down to −12 eV, or −17 for V 3d and Cr 3d. A shell may have gaps between its marks, so its centre is a mean and needn't be a level. Weight in a distant band can pull a mark far out, and the centre too.", "Densities of states are of both spins, and are converged to about 5%, except beside narrow peaks and in dips. Those at the Fermi level are averaged over about 0.1 eV, so beside a steep edge they take in its tail.", "The rest of the states lies in shells that aren't named, such as most elements' outer s, or in no orbital, as between the atoms. Most metals' empty p shells aren't projected on, so their neighbours' counts and shares take in part of that weight.", "These states are calculated without spin–orbit coupling, which would split Pt 5d.", "The remaining notes are on the crystal's structure and ground state.", "r²SCAN puts the magnetic metals Cr, Fe and Co too low in energy beside many of their compounds, so one that has been made can seem unstable, most of all where that element is among its competing phases.", "r²SCAN can give a metal moments that are too large, or that the real one lacks, and can choose the wrong order."], "structure": {"cell": {"a": 3.687, "b": 3.721, "c": 3.801}, "sites": [["V", "1a", 0, 0, 0], ["Cr", "1f", 0.5, 0.5, 0], ["Ni", "1g", 0, 0.5, 0.5], ["Pt", "1d", 0.5, 0, 0.5]], "relaxed_in": "r²SCAN", "starting_structure": "a calculated one from the Alexandria database"}, "values": {"filled_shells": {"V 3d": {"electrons_per_atom": 3.9, "centre_eV": -1.98, "lower_mark_eV": -5.0, "upper_mark_eV": -0.4}, "Cr 3d": {"electrons_per_atom": 5.1, "centre_eV": -1.94, "lower_mark_eV": -4.8, "upper_mark_eV": -0.5}, "Ni 3d": {"electrons_per_atom": 8.8, "centre_eV": -2.07, "lower_mark_eV": -4.0, "upper_mark_eV": -0.9}, "Pt 5d": {"electrons_per_atom": 8.9, "centre_eV": -4.3, "lower_mark_eV": -5.6, "upper_mark_eV": -1.7}}, "states_at_the_fermi_level_per_eV_per_atom": 0.74, "mean_states_per_eV_per_atom_in_ranges_from_the_fermi_level": {"−1.5 to 0 eV": 1.3, "−0.3 to 0 eV": 0.78, "0 to 0.3 eV": 0.81, "0 to 1.5 eV": 0.68}, "shares_at_the_fermi_level_percent": {"Cr 3d": 30, "V 3d": 26, "Ni 3d": 23, "Pt 5d": 12, "the rest": 9}, "states_at_the_fermi_level_per_eV_per_atom_of_its_element": {"V 3d": 0.76, "Cr 3d": 0.9, "Ni 3d": 0.67, "Pt 5d": 0.36}}, "ground_state": {"method": "r²SCAN", "program": "our DFT code", "energy_above_hull_meV_per_atom": 52, "magnetic_order": "ferrimagnetic"}, "notes_on_the_results": {"notes": ["Within 1.5 eV of the Fermi level the density of states, per eV and atom and averaged over about 0.1 eV, is highest (1.71) at the lower end of that range. Within 1.5 eV of the Fermi level it is lowest (0.54) at +0.85 eV."]}, "run_times": {"this_property": ["Our DFT code, r²SCAN single point with density of states (4 atoms, 900 k-points, 5,508-point k-mesh for the density of states, spin-polarised): 35 s on 16 vCPUs (AMD EPYC)."]}}